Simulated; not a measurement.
{"formula": "La2Rh3IrGa4", "space_group": "P-4m2", "property": "Mössbauer parameters", "of": {"nucleus": "193Ir"}, "method": {"name": "r²SCAN", "program": "dft", "known_error": "These runs use's own PAW data, which differ from the ground state's."}, "notes": ["Spin–orbit coupling is left out, which can move the gradients at and beside Ir. In our tests it moved some heavy elements' by next to nothing, and Bi's in Bi₂Se₃ by over half."], "structure": {"cell": {"a": 4.31, "c": 10.127}, "sites": [["La", "2g", 0, 0.5, 0.2517], ["Rh", "1a", 0, 0, 0], ["Rh", "1b", 0.5, 0.5, 0], ["Rh", "1c", 0.5, 0.5, 0.5], ["Ir", "1d", 0, 0, 0.5], ["Ga", "2g", 0, 0.5, 0.6197], ["Ga", "2g", 0, 0.5, 0.8826]], "relaxed_in": "r²SCAN", "starting_structure": "a guess, made by putting other elements into another crystal's structure, and relaxing or resizing it with learned potentials"}, "values": {"sites": {"Ir": {"isomer_shift_mm_per_s": -0.02, "quadrupole_splitting_mm_per_s": 1.41, "Vzz_1e21_V_per_m2": 9.12, "asymmetry": 0, "Vzz_axis": "along c"}}}, "ground_state": {"method": "r²SCAN", "program": "dft", "energy_above_hull_meV_per_atom": 0, "magnetic_order": "none"}, "notes_on_the_results": {"notes": ["The parameters are for atoms at rest. Velocities are for the γ ray of 73 keV. The splitting has the sign of eQVzz, for the ground level's tabulated quadrupole moment Q of +751 mb (Stone, IAEA, INDC(NDS)-0833, 2021).", "By Löwdin's projections in the DFT code, Ir's d orbitals hold 8.07 electrons, and dxy + dx²−y² − (dxz + dyz)/2 − dz² is −0.14, with z along the axis of Vzz. These counts move charge from anions to cations, so they compare only between sites with like neighbours, and to about 0.03 electron. A positive imbalance makes Vzz more positive, but uneven p orbitals, which aren't counted, often outweigh it.", "The isomer shift is against Ir metal, from the density at the nucleus by a straight line that is fitted to the measured shifts of 7 sites. So few sites make the known error itself unsure, and five of them are complex ions, which we calculated in salts of our own choice."]}, "run_times": {"this_property": ["r²SCAN single point with electric field gradients (10 atoms, 2,250 k-points): 3.3 min on 4 vCPUs (Intel Xeon).", "r²SCAN single point with electric field gradients on a coarser k-mesh as a check (10 atoms, 968 k-points): 80 s on 4 vCPUs (Intel Xeon).", "r²SCAN single point (10 atoms, 486 k-points): 46 s on 4 vCPUs (AMD EPYC).", "Together these used 22 vCPU-minutes."]}}